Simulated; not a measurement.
{"formula": "Ba4FeOs2O12", "space_group": "R-3m", "property": "relaxed structure and formation energy", "method": {"name": "r²SCAN", "program": "dft", "known_error": "On oxides and halides in our tests, it missed measured formation enthalpies by 0.07 eV per atom and volumes by 1% on average. Its competing phases and elements may have used any of our builds. Put on one zero, their energies agreed within 0.13 meV per atom in nine of ten, but about one magnetic run in fifty ended in another state."}, "notes": ["A learned potential took the relaxation's first steps, and DFT finished it. No distortion of lower symmetry was looked for, except any that an order of spins or orbitals brings, so the crystal may be unstable against one.", "The values with spin–orbit coupling rest on a further run, with no atom moved and the spins started along c. All the others leave it out.", "The hull is built from a list of measured and predicted phases of these elements, in the same method. Most of those were relaxed by a learned potential and then loosely by DFT, which in a few left the potential's cell as it was.", "In our tests the cohesive energies of 22 transition metals missed by 0.4 eV per atom on average, and a compound carries its elements' errors in proportion.", "The states at the Fermi level are averaged over about 0.1 eV.", "A label such as Ba1 counts that element's sites, in the structure's order.", "Our list of phases has no other structure of this formula, so none was compared.", "Without a U, r²SCAN can turn an insulating oxide or halide with moments into a metal.", "The magnetic orders were compared without spin–orbit coupling, which is strong on Os, and can change which is lowest.", "r²SCAN can give a metal moments that are too large, or that the real one lacks, and can choose the wrong order."], "values": {"formation_energy_eV_per_atom": -2.183, "energy_above_hull_meV_per_atom": 0, "cohesive_energy_eV_per_atom": 5.51, "band_gap_eV": 0.0, "states_at_fermi_level_per_eV_per_atom": 0.39, "unenhanced_sommerfeld_coefficient_mJ_per_K2_per_mol_of_atoms": 0.93, "density_g_per_cm3": 7.57, "volume_Å3_per_atom": 13.6, "magnetic_order": "ferrimagnetic", "kind_of_order_is_decided_in_this_method": true, "net_moment_μB_per_formula_unit": 2.0, "formation_energy_with_spin_orbit_eV_per_atom": -2.186, "band_gap_with_spin_orbit_eV": 0.0, "states_at_fermi_level_with_spin_orbit_per_eV_per_atom": 0.38, "dimensions_of_bonding": 3, "is_polar": false, "nearest_neighbours_Å": {"Os–O": 1.84, "Fe–O": 2.05, "Ba–O": 2.77}, "neighbours": {"Ba1": "12 O (3 at 2.84, 6 at 2.86 and 3 at 2.99 Å) [BaO₁₂ anticuboctahedron]", "Ba2": "12 O (3 at 2.77 and 9 at 2.84 Å) [BaO₁₂ cuboctahedron]", "Fe": "6 O at 2.05 Å [FeO₆ octahedron]", "Os": "6 O (3 at 1.84 and 3 at 1.98 Å) [OsO₆ octahedron]", "O1": "1 Os at 1.84 Å and 4 Ba (1 at 2.77, 1 at 2.84 and 2 at 2.86 Å)", "O2": "1 Os at 1.98 Å, 1 Fe at 2.05 Å (Os–O–Fe 178°) and 4 Ba (3 at 2.84 and 1 at 2.99 Å)"}, "shortest_distances_of_other_pairs_Å": {"Ba–Os": 3.49, "Ba–Fe": 3.49, "Ba–Ba": 3.82}, "lowest_mixture_of_other_formulas": [{"formula": "Ba3Fe2OsO9", "space_group": "P6_3mc", "share_of_atoms": 0.395, "formation_energy_eV_per_atom": -2.237, "structure_is_by_analogy": true}, {"formula": "Ba3Os2O9", "space_group": "R-3m", "share_of_atoms": 0.368, "formation_energy_eV_per_atom": -2.135, "structure_is_by_analogy": true}, {"formula": "Ba2OsO6", "space_group": "P-3m1", "share_of_atoms": 0.237, "formation_energy_eV_per_atom": -2.123, "structure_is_from": "our own calculations"}], "energy_above_that_mixture_meV_per_atom": -10}, "structure": {"cell": {"a": 5.687, "c": 27.672}, "sites": [["Ba", "6c", 0, 0, 0.1315], ["Ba", "6c", 0, 0, 0.2908], ["Fe", "3a", 0, 0, 0], ["Os", "6c", 0, 0, 0.4181], ["O", "18h", 0.1574, 0.8426, 0.4539], ["O", "18h", 0.1619, 0.8381, 0.6244]], "relaxed_in": "r²SCAN", "before_relaxation": {"source": "a guess, made by putting other elements into another crystal's structure, and relaxing or resizing it with learned potentials", "space_group": "R-3m", "cell": {"a": 5.686, "c": 27.762}, "sites": [["Ba", "6c", 0, 0, 0.1309], ["Ba", "6c", 0, 0, 0.2911], ["Fe", "3a", 0, 0, 0], ["Os", "6c", 0, 0, 0.4183], ["O", "18h", 0.1587, 0.8413, 0.4539], ["O", "18h", 0.163, 0.837, 0.6246]]}}, "notes_on_the_results": {"notes": ["Through its 12 O, Ba1 shares faces with 7 Ba, 1 Fe and 3 Os, and corners with 9 Ba and 3 Os. Through its 12 O, Ba2 shares faces with 7 Ba, 3 Fe and 4 Os, and corners with 9 Ba. Through its 6 O, Fe shares faces with 8 Ba, and corners with 6 Os. Through its 6 O, Os shares faces with 7 Ba, and corners with 3 Ba and 3 Fe.", "The formation energy is relative to bcc Ba, ferromagnetic bcc Fe, hcp Os and O₂ molecules.", "The relaxed crystal is itself among the listed phases, one built by analogy with a form of Ba₄CoOs₂O₁₂."]}, "run_times": {"relaxation_and_ground_state": ["The learned potential PET-OMat, first guess at the structure, which DFT may not use (19 atoms): 7 s on 4 vCPUs (AMD EPYC).", "r²SCAN single point, 14 runs (19 atoms): from 17 s (108 k-points, light settings) to 74 s (108 k-points, spin-polarised, light settings) on 4 vCPUs (Intel Xeon), summing to 6.1 min.", "r²SCAN single point, 10 runs (spin-polarised): from 6 s (38 atoms, 49 k-points, light settings) to 78 s (38 atoms, 64 k-points, light settings) on 16 vCPUs, summing to 5.3 min.", "r²SCAN relaxation, 3 runs (spin-polarised): from 17 s (19 atoms, 196 k-points, 7 steps) to 55 s (38 atoms, 100 k-points, 7 steps) on 16 vCPUs, summing to 1.7 min.", "r²SCAN single point with band energies, 2 runs (19 atoms, 392 k-points, spin-polarised): 11 s (bands at 15 k-points) and 53 s (bands at 98 k-points) on 16 vCPUs.", "r²SCAN single point with density of states (19 atoms, 108 k-points, 864-point k-mesh for the density of states, spin-polarised): 25 s on 16 vCPUs (Intel Xeon).", "r²SCAN+SOC single point with density of states (19 atoms, 108 k-points, 864-point k-mesh for the density of states): 77 s on 16 vCPUs (Intel Xeon).", "Together these used 3.0 vCPU-hours."]}}